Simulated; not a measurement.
{"material": "amorphous SiO₂/largely crystalline HfO₂ with an oxide layer of 50% In and 50% Th", "family": "dipole layers between amorphous silica and largely crystalline hafnia", "design": {"dopant": "Th", "codopant": "In", "share": 50}, "added_cations_1e14_per_cm2": {"In": 3.63, "Th": 3.63}, "method": "Learned potentials made this structure. NEP89 quenched the two films, and PET-MAD relaxed them, and then, with every mass set to 25 u, melted the middle of the stack at 5000 K, held it at 3200 K for 4.5 ps, cooled it to 1400 K in 9 ps and then to 100 K, and relaxed it. r²SCAN at 500 eV (PAW, Γ point, dipole correction) then relaxed it for up to 12 steps, towards 0.12 eV/Å. Atoms tagged 0 stayed where the potentials put them, and those tagged 2 moved as one body. The undoped stacks' and crystalline oxides' values were calculated beforehand in the DFT code, with the same PAW files. A threshold shift is the vacuum step of a blank, which is the same stack with a layer of HfO₂, less this stack's.", "check_against_measurements": "This method missed its check: for six elements, differences between mean shifts were 0.32 V off, where 0.25 was allowed and predicting no change gives 0.44. That supports a large change's direction, and not its size. The other quantities are unchecked. No measured shift was compared for In. No measured shift was compared for Th.", "limits": "There is no silicon channel, gate metal or fixed charge, and the layer was put at the interface by hand. The potentials have no explicit long-range electrostatics. PET-MAD's energies favour large dipoles more than r²SCAN's do, so it probably exaggerates differences between layers. The slab's free faces can set its gap. The melt's height is fixed by an assumed volume for each oxide, which the added thickness mostly repeats.", "note": "This is one small glass. Its step scatters from glass to glass by 0.6 to 1.2 V, depending on the layer, so only the mean of many is a prediction. A state's shares are as the DFT code divides it among the atoms, and another division would give other shares.", "zero_of_the_shifts": "The blank only adds HfO₂ to HfO₂, which should shift nothing, yet its vacuum step lies 0.26 ± 0.05 V from that of the stack with no layer, for an unknown cause. So the zero of these shifts is unsure by about that much, and those from the blank were mostly more negative than the measured ones. This layer's mean shift is negative from the blank and positive from the stack with no layer, so the calculation doesn't show which way it moves a threshold.", "threshold_shift_of_all_cells_V": {"mean": -0.2, "standard_error": 0.065, "cells": 126, "mean_from_the_stack_with_no_layer": 0.063}, "r2SCAN": {"vacuum_step_hafnia_less_silica_eV": -1.929, "slab_gap_eV": 3.172, "highest_filled_state_shares": {"Si": 0.01, "O": 0.95, "Hf": 0.03, "In": 0.0, "Th": 0.01}, "lowest_empty_state_shares": {"Si": 0.0, "O": 0.49, "Hf": 0.19, "In": 0.3, "Th": 0.02}, "threshold_shift_V": 0.302, "largest_force_left_eV_per_angstrom": 1.334, "dopants": {"In": {"effective_coordination_number": 4.38, "oxygen_bond_angstrom": 2.127, "share_of_its_oxygens_on_Si": 0.26, "share_of_its_oxygens_on_Hf": 0.74}, "Th": {"effective_coordination_number": 5.67, "oxygen_bond_angstrom": 2.359, "share_of_its_oxygens_on_Si": 0.43, "share_of_its_oxygens_on_Hf": 0.74}}, "Si_O_Si_bridges": 42, "oxygens_on_one_Si": 13, "O_O_bonds": 0}, "structure_from_the_learned_potentials": {"cell_angstrom": [10.5, 10.5, 29.0], "elements": "Si Si O O Si O O Si O Si Si Si O O O O Si Si O O O O Si O O O O O Si O Si O O O O O Si O Si O Si O O O O O O O O O Si O Si Si Si Si O Si O O O O O Si Si O O O O O O Si O O O O O O Hf O O O O O Hf O O Hf O Hf O O Hf O O O Hf Hf O Hf Hf O O Hf O O O O Hf Hf O Hf Hf Hf O O O O Hf O O O O O O O Hf O Hf Hf O O Hf O O O O Hf Hf Hf O Hf O O In O O Th Th O O O In Th O O In O O Th O O O In O O", "tags": "1001111011100101110100101010010110101001110001111110100011100001001110101122122121122222211111211212222112122221212111122211111121222121212111221111111111111111111111", "positions_angstrom": [[8.798, 5.539, 14.034], [10.06, 7.42, 6.107], [2.42, 7.739, 7.246], [3.546, 8.158, 9.598], [1.709, 10.307, 11.816], [0.854, 3.494, 9.338], [6.988, 4.945, 10.455], [6.4, 3.985, 6.654], [5.905, 0.212, 10.746], [2.812, 1.35, 14.402], [6.801, 4.349, 11.981], [7.18, 6.887, 5.801], [9.618, 8.591, 7.159], [7.548, 5.366, 13.017], [2.889, 2.609, 8.17], [0.284, 9.592, 9.426], [10.33, 3.673, 10.58], [8.074, 4.716, 9.274], [6.654, 5.325, 5.711], [10.293, 5.229, 11.202], [2.307, 5.9, 5.45], [6.117, 7.909, 5.07], [3.832, 4.822, 11.366], [0.992, 3.598, 6.644], [4.09, 4.314, 9.83], [8.722, 7.001, 5.241], [9.384, 8.033, 10.839], [6.251, 1.048, 8.218], [8.091, 9.01, 7.524], [8.217, 9.909, 12.623], [3.432, 8.661, 8.096], [2.121, 0.567, 10.441], [2.113, 0.637, 13.124], [0.709, 1.144, 8.091], [8.92, 3.443, 9.798], [4.889, 4.062, 7.223], [10.102, 6.624, 10.326], [2.571, 5.163, 7.924], [4.986, 8.916, 5.695], [1.183, 7.023, 10.115], [1.506, 0.085, 9.001], [0.063, 10.254, 11.878], [0.806, 8.001, 5.203], [0.138, 6.085, 6.868], [6.625, 2.439, 6.073], [9.01, 10.181, 17.735], [7.451, 2.897, 12.287], [10.049, 4.472, 13.876], [8.56, 0.418, 10.276], [9.07, 6.042, 9.176], [2.59, 7.552, 10.758], [2.778, 10.134, 8.089], [9.64, 9.658, 10.623], [1.266, 2.675, 7.979], [3.678, 4.028, 8.29], [6.469, 0.862, 6.593], [3.538, 6.435, 11.406], [5.668, 1.427, 15.171], [10.499, 2.644, 11.792], [7.447, 4.266, 7.853], [7.717, 10.283, 6.537], [4.834, 8.659, 7.302], [3.55, 8.438, 5.009], [7.0, 0.246, 9.563], [1.484, 5.181, 6.698], [7.299, 7.582, 7.287], [2.545, 4.224, 12.121], [7.475, 9.302, 8.97], [6.961, 0.994, 14.314], [5.354, 0.035, 5.668], [2.3, 8.79, 11.801], [2.321, 7.546, 5.631], [7.248, 7.765, 20.432], [1.99, 6.472, 14.226], [3.634, 4.327, 23.94], [6.079, 7.822, 23.988], [7.311, 0.956, 20.16], [6.399, 6.07, 22.176], [7.516, 0.822, 22.456], [3.565, 8.457, 16.681], [3.678, 6.066, 21.98], [2.17, 0.846, 20.405], [10.221, 4.047, 19.542], [8.933, 9.569, 21.979], [7.516, 4.321, 22.462], [8.887, 7.822, 23.936], [3.633, 0.822, 23.931], [2.268, 7.819, 22.457], [6.074, 0.817, 23.981], [0.647, 9.917, 19.917], [8.336, 5.235, 15.563], [9.825, 10.055, 14.873], [9.175, 8.109, 17.68], [2.204, 4.371, 20.376], [8.881, 0.824, 23.932], [6.585, 9.153, 18.29], [2.114, 6.762, 16.176], [10.181, 6.069, 23.565], [4.739, 0.29, 19.264], [2.268, 4.321, 22.462], [4.932, 9.568, 23.559], [6.398, 2.572, 22.173], [1.153, 9.57, 22.178], [1.576, 4.598, 13.837], [5.968, 2.527, 18.345], [6.078, 4.317, 23.991], [7.89, 8.099, 16.116], [8.926, 2.575, 21.979], [4.93, 6.068, 23.567], [2.264, 0.822, 22.46], [3.677, 2.578, 21.981], [3.253, 6.098, 19.833], [7.519, 7.819, 22.461], [8.712, 2.629, 19.83], [1.148, 6.069, 22.17], [1.424, 10.098, 18.136], [2.534, 2.917, 14.55], [8.552, 6.277, 18.576], [1.399, 2.605, 19.506], [8.885, 4.327, 23.937], [3.68, 9.567, 21.975], [1.147, 2.57, 22.17], [6.071, 5.909, 17.591], [4.892, 7.344, 19.68], [4.221, 6.005, 15.666], [4.91, 4.606, 19.676], [4.77, 2.428, 19.838], [10.232, 1.24, 19.972], [10.18, 9.569, 23.566], [6.635, 5.968, 19.492], [0.829, 7.818, 23.987], [0.824, 0.822, 23.989], [4.93, 2.57, 23.566], [7.572, 4.308, 20.352], [0.828, 4.318, 23.988], [0.76, 2.382, 17.666], [3.637, 7.82, 23.93], [5.689, 9.092, 20.041], [10.178, 2.57, 23.564], [8.511, 8.748, 14.261], [9.808, 2.178, 15.299], [7.074, 0.686, 18.06], [6.404, 9.568, 22.168], [8.927, 6.072, 21.979], [6.149, 10.229, 12.695], [2.33, 0.618, 15.79], [5.188, 4.452, 12.198], [9.825, 3.956, 16.631], [9.094, 1.6, 13.173], [3.289, 2.602, 18.595], [6.264, 8.682, 14.086], [8.431, 2.298, 17.906], [0.174, 0.592, 16.52], [4.531, 4.267, 17.026], [9.335, 7.05, 13.808], [2.871, 5.835, 17.932], [3.428, 10.406, 17.474], [2.16, 7.709, 20.366], [4.422, 0.96, 14.176], [5.607, 7.717, 16.08], [1.29, 4.85, 16.046], [5.581, 0.465, 16.527], [0.338, 7.538, 16.831], [10.028, 6.123, 20.106], [5.534, 2.96, 15.571], [10.101, 8.183, 19.63]]}, "structure_after_r2SCAN": {"cell_angstrom": [10.5, 10.5, 29.0], "elements": "Si Si O O Si O O Si O Si Si Si O O O O Si Si O O O O Si O O O O O Si O Si O O O O O Si O Si O Si O O O O O O O O O Si O Si Si Si Si O Si O O O O O Si Si O O O O O O Si O O O O O O Hf O O O O O Hf O O Hf O Hf O O Hf O O O Hf Hf O Hf Hf O O Hf O O O O Hf Hf O Hf Hf Hf O O O O Hf O O O O O O O Hf O Hf Hf O O Hf O O O O Hf Hf Hf O Hf O O In O O Th Th O O O In Th O O In O O Th O O O In O O", "tags": "1001111011100101110100101010010110101001110001111110100011100001001110101122122121122222211111211212222112122221212111122211111121222121212111221111111111111111111111", "positions_angstrom": [[8.645, 5.478, 14.008], [10.06, 7.42, 6.107], [2.42, 7.739, 7.246], [3.555, 8.113, 9.596], [1.487, 10.132, 11.72], [0.815, 3.509, 9.298], [7.001, 5.024, 10.496], [6.4, 3.985, 6.654], [5.762, 0.207, 10.545], [2.812, 0.99, 14.21], [6.658, 4.377, 11.974], [7.18, 6.887, 5.801], [9.618, 8.591, 7.159], [7.234, 5.307, 13.208], [2.889, 2.609, 8.17], [0.096, 9.596, 9.405], [10.34, 3.658, 10.553], [8.052, 4.664, 9.297], [6.654, 5.325, 5.711], [10.342, 5.186, 11.193], [2.307, 5.9, 5.45], [6.117, 7.909, 5.07], [3.746, 4.735, 11.303], [0.992, 3.598, 6.644], [4.168, 4.317, 9.786], [8.722, 7.001, 5.241], [9.443, 7.834, 10.718], [6.251, 1.048, 8.218], [8.091, 9.01, 7.524], [8.039, 9.478, 12.007], [3.432, 8.661, 8.096], [2.011, 0.437, 10.422], [1.917, 0.439, 13.025], [0.709, 1.144, 8.091], [8.875, 3.391, 9.892], [4.889, 4.062, 7.223], [10.163, 6.509, 10.203], [2.571, 5.163, 7.924], [4.986, 8.916, 5.695], [1.214, 6.88, 9.867], [1.389, -0.001, 8.974], [-0.145, 10.164, 11.82], [0.806, 8.001, 5.203], [0.138, 6.085, 6.868], [6.625, 2.439, 6.073], [8.869, 9.09, 17.734], [7.284, 2.91, 12.183], [9.626, 4.207, 13.77], [8.466, 0.648, 10.268], [9.131, 5.883, 9.091], [2.518, 7.443, 10.656], [2.778, 10.134, 8.089], [9.316, 9.511, 10.635], [1.266, 2.675, 7.979], [3.678, 4.028, 8.29], [6.469, 0.862, 6.593], [3.409, 6.328, 11.382], [5.678, 0.884, 14.837], [10.604, 2.704, 11.831], [7.447, 4.266, 7.853], [7.717, 10.283, 6.537], [4.834, 8.659, 7.302], [3.55, 8.438, 5.009], [6.999, 0.321, 9.525], [1.484, 5.181, 6.698], [7.299, 7.582, 7.287], [2.49, 3.958, 11.886], [7.637, 9.35, 9.034], [6.895, 0.543, 13.812], [5.354, 0.035, 5.668], [2.086, 8.618, 11.72], [2.321, 7.546, 5.631], [6.833, 6.94, 19.875], [1.512, 5.94, 13.756], [3.197, 3.445, 23.381], [5.643, 6.939, 23.428], [7.118, -0.166, 19.744], [5.962, 5.188, 21.616], [7.079, -0.06, 21.896], [3.213, 7.905, 16.21], [3.242, 5.184, 21.42], [1.616, -0.073, 19.825], [9.739, 3.204, 18.965], [8.496, 8.687, 21.419], [7.08, 3.439, 21.902], [8.45, 6.94, 23.377], [3.196, -0.06, 23.371], [1.831, 6.937, 21.898], [5.638, -0.065, 23.421], [-0.134, 9.17, 19.187], [8.427, 5.405, 15.637], [9.462, 9.729, 14.586], [8.817, 6.995, 17.124], [1.764, 3.532, 19.819], [8.444, -0.058, 23.373], [6.046, 8.252, 17.748], [1.882, 6.27, 15.659], [9.744, 5.187, 23.005], [4.35, -0.507, 18.864], [1.831, 3.439, 21.902], [4.496, 8.685, 23.0], [5.961, 1.69, 21.614], [0.716, 8.688, 21.618], [1.24, 4.045, 13.428], [6.143, 1.611, 18.367], [5.642, 3.434, 23.432], [7.558, 7.842, 15.688], [8.49, 1.693, 21.42], [4.493, 5.186, 23.008], [1.828, -0.061, 21.9], [3.241, 1.695, 21.422], [2.865, 5.269, 19.299], [7.082, 6.937, 21.902], [8.109, 1.823, 19.194], [0.712, 5.187, 21.611], [0.934, 9.409, 17.529], [2.732, 2.604, 14.316], [8.173, 5.32, 18.162], [0.997, 1.765, 19.05], [8.448, 3.445, 23.378], [3.244, 8.685, 21.416], [0.711, 1.688, 21.611], [5.629, 5.22, 17.046], [4.463, 6.519, 19.227], [3.868, 5.497, 15.099], [4.51, 3.791, 19.165], [4.445, 1.728, 19.403], [9.771, 0.601, 19.419], [9.743, 8.687, 23.007], [6.217, 5.166, 18.942], [0.393, 6.935, 23.428], [0.387, -0.061, 23.429], [4.493, 1.688, 23.007], [7.124, 3.508, 19.85], [0.391, 3.435, 23.428], [0.567, 1.82, 17.155], [3.2, 6.938, 23.37], [5.242, 8.269, 19.561], [9.742, 1.688, 23.005], [8.175, 8.518, 13.847], [9.841, 1.871, 14.784], [6.928, -0.332, 17.637], [5.967, 8.686, 21.608], [8.49, 5.19, 21.419], [5.823, 9.8, 12.285], [2.333, 0.293, 15.574], [5.065, 4.434, 12.185], [9.679, 3.482, 16.289], [8.855, 1.496, 12.772], [3.029, 1.748, 18.083], [5.998, 8.322, 13.656], [8.379, 1.179, 17.23], [-0.255, 0.134, 16.194], [3.897, 3.63, 16.273], [9.207, 6.916, 13.559], [2.556, 5.198, 17.379], [2.958, 9.773, 17.242], [1.713, 6.742, 19.843], [4.374, 0.536, 13.849], [5.324, 7.178, 15.673], [1.19, 4.194, 15.562], [5.662, -0.217, 16.04], [0.118, 6.689, 16.456], [9.728, 5.232, 19.662], [5.6, 2.374, 15.412], [9.712, 7.207, 19.088]]}, "run_times": ["melt and quench of 2 cells with the learned potential PET-MAD, 64 runs (166 atoms): 2,127 to 7,478 s each on 4 vCPUs (AMD EPYC, Intel Xeon).", "r²SCAN relaxation, 128 runs (166 atoms): 109 to 1,569 s each on 16 vCPUs (AMD EPYC, Intel Xeon).", "HSE06 single point, 4 runs (166 atoms): 486 to 1,029 s each on 16 vCPUs (AMD EPYC, Intel Xeon)."]}